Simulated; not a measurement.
{"formula": "MoB", "space_group": "Cmcm", "property": "pair of antisites", "of": {"defect": "B and Mo on each other's sites", "ends_as": "another defect, in which an exchanged atom lies far from the site that it was given", "charge": 0}, "method": {"name": "r²SCAN supercell, relaxed in a fixed cell", "program": "dft", "known_error": "It wasn't checked against measurement; in seven tests a larger cell changed it by up to 0.34 eV, and may change it by more where the two atoms aren't neighbours or leave their sites."}, "notes": ["Two nearby atoms of unlike elements, from among B and Mo, were exchanged in a supercell of 72 atoms that repeats every 9.4 Å, and all atoms were relaxed in the fixed cell.", "The remaining notes are on the crystal's structure and ground state.", "A real form can lie above another if it is made at high pressure or temperature. DFT can also misrank two forms, as r²SCAN puts rutile above anatase, and hcp Co above bcc."], "caution": "Some of these results are doubtful; see the notes after them.", "structure": {"cell": {"a": 3.147, "b": 8.493, "c": 3.083}, "sites": [["Mo", "4c", 0, 0.1444, 0.25], ["B", "4c", 0, 0.4402, 0.25]], "relaxed_in": "r²SCAN", "starting_structure": "a calculated one from the Materials Project"}, "values": {"energy_to_exchange_two_nearby_atoms_eV": 5.63}, "ground_state": {"method": "r²SCAN", "program": "dft", "energy_above_hull_meV_per_atom": 12, "magnetic_order": "none"}, "notes_on_the_results": {"notes": ["The cheapest pair that stays exchanged is B–Mo (2.32 Å), whose exchange takes 5.63 eV.", "The exchanged Mo ends 1.0 Å and the exchanged B ends 1.1 Å from the site that it was given, so the energy is that of what the swap turns into, and not of a plain pair of antisites. The distances that shorten by 0.4 Å or more, to under 3.6 Å, are 3 B–Mo from 2.84 to 2.21 Å, 1 B–B from 2.51 to 1.67 Å, 2 B–Mo from 3.11 to 2.48 Å, 1 Mo–Mo from 3.87 to 3.21 Å, 2 Mo–Mo from 4.00 to 3.27 Å, 1 B–Mo from 3.65 to 2.77 Å and 9 more, which may include new bonds. Besides, 1 B and 1 Mo move by 1.0 to 1.1 Å.", "A learned potential (PET-OMat) finds that B–Mo (2.32 Å) goes back, so DFT started that pair from the undistorted crystal. Also relaxed: B–Mo (3.85 Å), 2.29 eV higher; B–Mo (3.87 Å) from its first guess, 2.37 eV higher; B–Mo (3.87 Å) from a pushed guess, 2.78 eV higher. Part of that comparison is only on the relaxation's coarser k-points. B–Mo (2.34 Å) and B–Mo (2.51 Å) don't count, since on relaxing one of the two atoms goes back to its own site. Further pairs were relaxed only with that potential, which puts B–Mo (4.03 Å) and B–Mo (3.98 Å) higher, though it can misrank them.", "The remaining notes are on the crystal's structure and ground state.", "The crystal lies 12 meV per atom above another structure of this formula, a measured one (COD 9008953) in space group I4_1/amd."]}, "run_times": {"this_property": ["The learned potential PET-OMat, relaxations of a supercell with an antisite pair, 2 runs (72 atoms): 38 s (3 defect positions) and 61 s (4 defect positions) on 16 vCPUs (Intel Xeon).", "r²SCAN relaxation in a fixed cell, 8 runs (72 atoms, 3×3×3 k-mesh): from 64 s (5 steps) to 6.2 min (21 steps) on 16 vCPUs (AMD EPYC), summing to 19 min.", "r²SCAN single point, 16 runs: from 16 s (4 atoms, 3,780 k-points) to 7.1 min (72 atoms, 210 k-points) on 16 vCPUs (AMD EPYC), summing to 43 min.", "r²SCAN single point (4 atoms, 486 k-points): 10 s on 4 vCPUs (AMD EPYC).", "Together these used 17 vCPU-hours.", "Its runs, timed or not, include those on the perfect crystal."]}}